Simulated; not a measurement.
{"formula": "HfCo4Si2", "space_group": "P4_2/mnm", "property": "relaxed structure and formation energy", "method": {"name": "r²SCAN", "program": "dft", "known_error": "On magnetic metals in our tests, it missed measured formation enthalpies by 0.08 eV per atom and volumes by 2% on average. Its competing phases and elements may have used any of our builds. Put on one zero, their energies agreed within 0.13 meV per atom in nine of ten, but about one magnetic run in fifty ended in another state."}, "notes": ["A learned potential took the relaxation's first steps, and DFT finished it. No distortion of lower symmetry was looked for, except any that an order of spins or orbitals brings, so the crystal may be unstable against one.", "The values with spin–orbit coupling rest on a further run, with no atom moved and the spins started along c. All the others leave it out.", "The hull is built from a list of measured and predicted phases of these elements, in the same method. Most of those were relaxed by a learned potential and then loosely by DFT, which in a few left the potential's cell as it was.", "In our tests the cohesive energies of 22 transition metals missed by 0.4 eV per atom on average, and a compound carries its elements' errors in proportion.", "The states at the Fermi level are averaged over about 0.1 eV.", "The formation energy is relative to hcp Hf, ferromagnetic fcc Co (lower in r²SCAN than its usual form) and diamond Si.", "Our list of phases has no other structure of this formula, so none was compared.", "r²SCAN puts the magnetic metals Cr, Fe and Co too low in energy beside many of their compounds, so one that has been made can seem unstable, most of all where that element is among its competing phases. In our tests, the formation energies of CoSb, Co₂P, Zr₂Co, HfCo₂, FeGe, FeSi and Cr₃Si lay about 0.1 to 0.2 eV per atom above measured ones, but those of Pt's alloys with Cr or Fe (CrPt₃, FePt, FePt₃ and Fe₃Pt) lay about as far below.", "r²SCAN can give a metal moments that are too large, or that the real one lacks, and can choose the wrong order."], "values": {"formation_energy_eV_per_atom": -0.453, "energy_above_hull_meV_per_atom": 79, "cohesive_energy_eV_per_atom": 5.4, "band_gap_eV": 0.0, "states_at_fermi_level_per_eV_per_atom": 0.71, "unenhanced_sommerfeld_coefficient_mJ_per_K2_per_mol_of_atoms": 1.67, "density_g_per_cm3": 8.97, "volume_Å3_per_atom": 12.44, "magnetic_order": "ferromagnetic", "kind_of_order_is_decided_in_this_method": true, "net_moment_μB_per_formula_unit": 5.47, "formation_energy_with_spin_orbit_eV_per_atom": -0.452, "band_gap_with_spin_orbit_eV": 0.0, "states_at_fermi_level_with_spin_orbit_per_eV_per_atom": 0.71, "dimensions_of_bonding": 3, "is_polar": false, "nearest_neighbours_Å": {"Co–Si": 2.29, "Hf–Si": 2.75}, "neighbours": {"Hf": "6 Si (2 at 2.75 and 4 at 2.80 Å), 12 Co (4 at 2.97 and 8 at 3.08 Å) and 2 Hf at 3.73 Å", "Co": "3 Si (1 at 2.29 and 2 at 2.32 Å), 6 Co (1 at 2.43, 1 at 2.47 and 4 at 2.54 Å) and 3 Hf (1 at 2.97 and 2 at 3.08 Å)", "Si": "6 Co (2 at 2.29 and 4 at 2.32 Å) and 3 Hf (1 at 2.75 and 2 at 2.80 Å)"}, "shortest_distances_of_other_pairs_Å": {"Si–Si": 3.73}, "lowest_mixture_of_other_formulas": [{"formula": "Hf6Co16Si7", "space_group": "Fm-3m", "share_of_atoms": 0.691, "formation_energy_eV_per_atom": -0.605, "structure_is_from": "the Materials Project"}, {"formula": "CoSi", "space_group": "P2_13", "share_of_atoms": 0.167, "formation_energy_eV_per_atom": -0.479, "structure_is_from": "the Materials Project"}, {"formula": "Co3Si", "space_group": "Fm-3m", "share_of_atoms": 0.143, "formation_energy_eV_per_atom": -0.24, "structure_is_by_analogy": true}], "energy_above_that_mixture_meV_per_atom": 79}, "structure": {"cell": {"a": 6.831, "c": 3.733}, "sites": [["Hf", "2a", 0, 0, 0], ["Co", "8i", 0.1524, 0.5921, 0], ["Si", "4f", 0.2846, 0.2846, 0]], "relaxed_in": "r²SCAN", "before_relaxation": {"source": "a calculated one from the Alexandria database", "space_group": "P4_2/mnm", "cell": {"a": 6.95, "c": 3.59}, "sites": [["Hf", "2a", 0, 0, 0], ["Co", "8i", 0.1577, 0.582, 0], ["Si", "4f", 0.2773, 0.2773, 0]]}}, "run_times": {"relaxation_and_ground_state": ["The learned potential PET-OMat, first guess at the structure, which DFT may not use (14 atoms): 9 s on 4 vCPUs (AMD EPYC).", "r²SCAN single point, 10 runs: from 16 s (14 atoms, 180 k-points, light settings) to 95 s (14 atoms, 180 k-points, spin-polarised, light settings) on 4 vCPUs (Intel Xeon), summing to 6.9 min.", "r²SCAN single point, 16 runs (spin-polarised): from 16 s (14 atoms, 504 k-points) to 4.8 min (56 atoms, 128 k-points) on 16 vCPUs, summing to 17 min.", "r²SCAN relaxation, 8 runs: from 13 s (14 atoms, 216 k-points, 6 steps) to 7.9 min (56 atoms, 75 k-points, spin-polarised, 7 steps) on 16 vCPUs, summing to 15 min.", "r²SCAN single point (14 atoms, 180 k-points, spin-polarised, light settings): 4.8 min on 16 vCPUs (Intel Xeon).", "r²SCAN single point with band energies (14 atoms, 512 k-points, bands at 138 k-points, spin-polarised): 25 s on 16 vCPUs (AMD EPYC).", "r²SCAN single point with density of states (14 atoms, 108 k-points, 864-point k-mesh for the density of states, spin-polarised): 39 s on 16 vCPUs (Intel Xeon).", "r²SCAN+SOC single point with density of states (14 atoms, 108 k-points, 864-point k-mesh for the density of states): 55 s on 16 vCPUs (Intel Xeon).", "Together these used 11 vCPU-hours."]}}